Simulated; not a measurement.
{"formula": "CrF3", "space_group": "R-3c", "property": "relaxed structure and ground state", "method": {"name": "PBEsol", "program": "VASP 6.6.1", "in_general": "The crystal is relaxed with density functional theory in VASP, a plane-wave PAW code, using PBEsol, a GGA functional, with spin. DFT starts from a learned potential's guess (PET-MAD or PET-OMat) where that lies near the starting structure, and from the starting structure too where the guess goes far. A few collinear magnetic orders are tried wherever a moment survives, and the relaxation keeps the starting symmetry unless such an order lowers it. All this is at 0 K, for perfectly ordered crystals, without zero-point energy, spin–orbit coupling, a Hubbard U or long-range dispersion forces. VASP gives the energies, forces and stresses, and our own optimiser moves the atoms and the cell, with the stress corrected for the finite cutoff."}, "values": {"volume_Å3_per_atom": 11.74, "density_g_per_cm3": 3.85, "formation_energy_eV_per_atom": -2.61, "band_gap_eV": 1.64, "least_direct_gap_eV": 1.68, "magnetic_order": "antiferromagnetic", "net_spin_moment_μB_per_formula_unit": 0.0, "largest_atomic_spin_moment_μB": 2.28}, "structure": {"cell": {"a": 4.973, "c": 13.157}, "sites": [["Cr", "6b", 0, 0, 0], ["F", "18e", 0.3812, 0, 0.25]], "relaxed_in": "PBEsol", "starting_structure": "a measured one from the Crystallography Open Database", "before_relaxation": {"space_group": "R-3c", "cell": {"a": 4.986, "c": 13.214}, "sites": [["Cr", "6b", 0, 0, 0], ["F", "18e", 0.3847, 0, 0.25]]}}, "measured": ["Measured at an unlisted temperature: a = 4.986 Å and c = 13.214 Å (Acta Crystallographica B, 2004; COD 2102652). The relaxed volume is 0.9% smaller. In the measured cell, the relaxed fractional coordinates put every atom within 0.02 Å of its measured place."], "notes_on_the_results": {"notes": ["Relaxed CrF₃: space group R-3c, 8 atoms in the primitive cell, 11.74 Å³ per atom, 3.85 g/cm³", "Neighbours: Cr has 6 F at 1.90 Å [CrF₆ octahedron]. F has 2 Cr at 1.90 Å (144° apart). The shortest Cr–Cr distance is 3.61 Å.", "Formation energy: −2.610 eV per atom, from bcc Cr (space group Im-3m) and F₂ molecules.", "Magnetism: antiferromagnetic, with no net moment. Spins are opposed in all of the Cr–Cr pairs at 3.61 Å and in none at 4.97 Å. The spins form alternating (001) layers, 2.2 Å apart. The pairs that F bridges at over 140° are Cr–F–Cr at 3.61 Å (144°), all opposed. The moments within atomic spheres, whose radii are about 0.4 of each atom's shortest bond and so grow with it, are Cr ±2.28 μB.", "This is the lowest state found from eight collinear starts. On the structure relaxed from parallel spins, rougher runs with fewer k-points give the states these energies in meV per Cr, by the share of Cr–Cr pairs that are opposed: this order (all at 3.60 Å and none at 4.93 Å), −7.0; 5/6 at 3.60 Å and 1/3 at 4.93 Å, −6.0; 2/3 at 3.60 Å and 2/3 at 4.93 Å, −5.0; 1/3 at 3.60 Å and 2/3 at 4.93 Å, −2.7; parallel, 0. With each relaxed and with the full k-points, this state lies 11.4 meV per Cr below parallel spins. In the rougher runs, another order has nearly this one's energy, and a gap in PBEsol that is about 0.5 eV narrower. The list leaves out further states, from −1.4 up.", "Band gap (PBEsol): 1.64 eV, indirect, from a point near k = (0.22, 0.22, 1.11) to Γ. The least direct gap is 1.68 eV, at the zone-boundary point k = (0, 0.5, 1). Here k is in the reciprocal axes of the conventional cell."]}, "run_times": {"this_calculation": ["The learned potential PET-OMat, first guess at the structure, which DFT may not use (8 atoms): 12 s on 4 vCPUs (Intel Xeon).", "VASP, PBEsol single point, 6 runs (8 atoms): from 16 s to 57 s (both of those: 4×4×4 k-mesh, spin-polarised, light settings) on 16 vCPUs, summing to 3.5 min.", "VASP, PBEsol single point, 5 runs (spin-polarised, light settings): from 38 s (16 atoms, 32 k-points) to 2.2 min (32 atoms, 16 k-points) on 32 vCPUs, summing to 5.0 min.", "The learned potential PET-OMat, finite-difference Hessian to precondition DFT's relaxation, 3 runs: from 12 s (8 atoms) to 13 s (16 atoms) on 4 vCPUs (AMD EPYC), summing to 38 s.", "VASP, PBEsol relaxation, 2 runs (8 atoms, spin-polarised, 4 steps): 78 s (4×4×4 k-mesh) and 1.9 min (100 k-points) on 16 vCPUs.", "VASP, PBEsol relaxation (16 atoms, 30 k-points, spin-polarised, 4 steps): 2.2 min on 32 vCPUs (Intel Xeon).", "VASP, PBEsol single point with band energies (8 atoms, 6×6×6 k-mesh, bands at 225 k-points, spin-polarised): 2.1 min on 16 vCPUs (Intel Xeon).", "Together these used 6.2 vCPU-hours."]}}